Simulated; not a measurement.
{"formula": "CuMgP2O7", "space_group": "P-1", "property": "orbital make-up of the electronic states", "method": {"name": "r²SCAN+U (U = 3 eV on Cu), with Löwdin's projections of the states", "program": "our DFT code", "known_error": "In our tests on eleven compounds of Cr to Ni, VASP's U, which acts on other orbitals than our DFT code's, gave the d states 1 to 9 points more of the valence edge, in one made the lowest empty state another band's, and moved the d states' centre up by up to 0.4 eV and the anion's p down by up to 0.6 in the five where those were compared, while another choice of orbitals often changes a share by 10 to 60% of itself."}, "notes": ["Our DFT code projects the states on free atoms' orbitals, made orthogonal by Löwdin's method, and our own script averages over energy, so counts and shares are approximate.", "A shell's centre is the mean energy of the middle 80% of its filled states, over all its element's atoms, and its marks are the means around their 10% and 90% points. Its count includes its share of the bonds, so a formally empty shell has one too.", "What a shell has below the lowest energy that is counted, as in the 2s bands of N, O and F, is left out, so its count can be short.", "Energies are from the valence-band top, and states are counted down to −12 eV. A shell may have gaps between its marks, so its centre is a mean and needn't be a level. Weight in a distant band can pull a mark far out, and the centre too.", "The U lowers the filled states of the shell that it acts on and raises the empty ones, so these figures depend on its size.", "The shares of the highest filled and the lowest empty state are means over any states that are degenerate with them. Those within 0.3 eV can differ, since a flatter band nearby can outweigh that state.", "The rest of the states lies in shells that aren't named, such as most elements' outer s, or in no orbital, as between the atoms. Most metals' empty p shells aren't projected on, so their neighbours' counts and shares take in part of that weight.", "The remaining notes are on the crystal's structure and ground state.", "In our tests on ten oxides and oxychlorides of divalent Cu, the gap in r²SCAN with a U missed measured ones by 0.4 eV on average, and was from 1.0 too narrow to 0.4 too wide.", "r²SCAN+U can choose the wrong magnetic order, or give one to a crystal that really has none."], "caution": "The crystal's structure or ground state is in some doubt; see the notes after the results.", "structure": {"cell": {"a": 6.111, "b": 6.265, "c": 7.138, "alpha": 69.35, "beta": 76.2, "gamma": 80.93}, "sites": [["Cu", "2i", 0.1645, 0.0918, 0.2785], ["Mg", "2i", 0.4428, 0.2841, 0.6961], ["P", "2i", 0.1022, 0.6395, 0.173], ["P", "2i", 0.3389, 0.79, 0.7338], ["O", "2i", 0.1296, 0.2514, 0.8613], ["O", "2i", 0.1095, 0.3935, 0.3087], ["O", "2i", 0.1501, 0.9494, 0.6433], ["O", "2i", 0.2395, 0.7851, 0.231], ["O", "2i", 0.2487, 0.6239, 0.9548], ["O", "2i", 0.4496, 0.6299, 0.6141], ["O", "2i", 0.5075, 0.9367, 0.7506]], "relaxed_in": "r²SCAN+U (U = 3 eV on Cu)", "starting_structure": "a calculated one from the Alexandria database"}, "values": {"filled_shells": {"Cu 3d": {"electrons_per_atom": 9.2, "centre_eV": -3.03, "lower_mark_eV": -5.3, "upper_mark_eV": -1.1}, "P 3p": {"electrons_per_atom": 1.1, "centre_eV": -5.53, "lower_mark_eV": -9.1, "upper_mark_eV": -2.3}, "O 2p": {"electrons_per_atom": 5.1, "centre_eV": -3.14, "lower_mark_eV": -7.0, "upper_mark_eV": -0.6}}, "shares_within_0.3_eV_of_the_valence_band_top_percent": {"O 2p": 91, "Cu 3d": 7, "the rest": 2}, "shares_within_0.3_eV_of_the_conduction_band_bottom_percent": {"Cu 3d": 72, "O 2p": 21, "P 3p": 1, "the rest": 6}, "shares_of_the_highest_filled_state_percent": {"O 2p": 91, "Cu 3d": 7, "the rest": 2}, "shares_of_the_lowest_empty_state_percent": {"Cu 3d": 73, "O 2p": 19, "P 3p": 1, "the rest": 7}}, "ground_state": {"method": "r²SCAN+U", "program": "our DFT code", "energy_above_hull_meV_per_atom": 28, "magnetic_order": "antiferromagnetic"}, "notes_on_the_results": {"notes": ["The remaining notes are on the crystal's structure and ground state.", "The crystal lies 28 meV per atom above another structure of this formula, one from the Materials Project in space group P-1 too but with its atoms arranged differently.", "The electrons with a U may settle in several states, and this is the lowest that a search found in this cell."]}, "run_times": {"this_property": ["Our DFT code, r²SCAN+U single point with density of states (44 atoms, 48 k-points, 441-point k-mesh for the density of states, spin-polarised): 5.0 min on 16 vCPUs (Intel Xeon)."]}}